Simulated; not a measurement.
{"formula": "Ca2MnTiO6", "space_group": "I4/m", "property": "infrared spectrum", "method": {"name": "r²SCAN+U (U = 1.7 eV on Mn and 1.4 eV on Ti), from the harmonic vibrations at Γ and the Born charges, with those charges from Berry phases, and with the electronic permittivity in HSE06", "program": "dft", "known_error": "In our tests of r²SCAN on 200 measured infrared and Raman lines of 41 crystals, half of the frequencies were within 1.6% and nine in ten within 7%, soft ones worst, but no intensity was compared with a measurement; none of those tests was on a magnet."}, "notes": ["In our tests HSE06's electronic permittivity was 5% below the measured one in MnO, and 7 to 25% below PBEsol+U's in four oxides.", "By symmetry, the optical modes are 3Ag + 3Bg + 3Eg, seen in Raman spectra alone; 4Au + 5Eu, seen in infrared spectra alone; and Bu, seen in neither.", "Only a few kinds of bond are examined in naming a mode's motion, so it may also stretch others.", "An imaginary frequency means that in r²SCAN+U the crystal would distort along that vibration.", "The lines are at their harmonic, transverse frequencies, and a negative one is imaginary. Stability away from Γ wasn't calculated. Intensities are areas, averaged over directions and for a mole of the formula as it's written. A relative one has the largest as 100, and is null where symmetry forbids the line. Brackets give the direction of the field that is absorbed. Only the main shares of the kinetic energy are given.", "The remaining notes are on the crystal's structure and ground state.", "A real form can lie above another if it is made at high pressure or temperature. DFT can also misrank two forms, as r²SCAN puts rutile above anatase, and hcp Co above bcc.", "In our tests on oxides, the gap in r²SCAN with a U missed measured ones by 0.5 eV on average, and was about as often too wide as too narrow.", "r²SCAN+U can choose the wrong magnetic order, or give one to a crystal that really has none."], "caution": "The crystal's structure or ground state is in some doubt; see the notes after the results.", "structure": {"cell": {"a": 5.294, "c": 7.662}, "sites": [["Ca", "4d", 0, 0.5, 0.25], ["Mn", "2a", 0, 0, 0], ["Ti", "2b", 0, 0, 0.5], ["O", "4e", 0, 0, 0.2463], ["O", "8h", 0.1928, 0.2999, 0]], "relaxed_in": "r²SCAN+U (U = 1.7 eV on Mn and 1.4 eV on Ti)", "starting_structure": "a calculated one from the Open Quantum Materials Database"}, "values": {"infrared_active_lines": 9, "strongest_line_cm-1": null, "as_calculated_for_the_unstable_structure": {"strongest_line_cm-1": 259, "its_intensity_km_per_mol": 6077, "total_intensity_km_per_mol": 18740, "highest_polar_longitudinal_frequency_cm-1": 835, "lines": [{"frequency_cm-1": -95, "symmetry": "Eg", "relative_intensity": null, "raman_active": true, "kinetic_energy": "O 92%"}, {"frequency_cm-1": 166, "symmetry": "Eu (⊥ c)", "relative_intensity": 42, "raman_active": false, "kinetic_energy": "Ca 62%, O 34%"}, {"frequency_cm-1": 202, "symmetry": "Eg", "relative_intensity": null, "raman_active": true, "kinetic_energy": "Ca 91%"}, {"frequency_cm-1": 224, "symmetry": "Bg", "relative_intensity": null, "raman_active": true, "kinetic_energy": "Ca 100%"}, {"frequency_cm-1": 239, "symmetry": "Au (∥ c)", "relative_intensity": 7, "raman_active": false, "kinetic_energy": "Ca 71%"}, {"frequency_cm-1": 259, "symmetry": "Eu (⊥ c)", "relative_intensity": 100, "raman_active": false, "kinetic_energy": "Ti 47%, O 33%", "motion": "stretches Ti–O"}, {"frequency_cm-1": 275, "symmetry": "Ag", "relative_intensity": null, "raman_active": true, "kinetic_energy": "O 100%"}, {"frequency_cm-1": 279, "symmetry": "Au (∥ c)", "relative_intensity": 70, "raman_active": false, "kinetic_energy": "Ti 48%, O 46%", "motion": "stretches Ti–O"}, {"frequency_cm-1": 294, "symmetry": "Eu (⊥ c)", "relative_intensity": 5, "raman_active": false, "kinetic_energy": "O 92%"}, {"frequency_cm-1": 338, "symmetry": "Bu", "relative_intensity": null, "raman_active": false, "kinetic_energy": "O 100%"}, {"frequency_cm-1": 438, "symmetry": "Au (∥ c)", "relative_intensity": 1, "raman_active": false, "kinetic_energy": "Mn 62%, Ti 29%"}, {"frequency_cm-1": 440, "symmetry": "Eu (⊥ c)", "relative_intensity": 4, "raman_active": false, "kinetic_energy": "Mn 59%, Ti 30%"}, {"frequency_cm-1": 455, "symmetry": "Eg", "relative_intensity": null, "raman_active": true, "kinetic_energy": "O 99%"}, {"frequency_cm-1": 462, "symmetry": "Bg", "relative_intensity": null, "raman_active": true, "kinetic_energy": "O 100%"}, {"frequency_cm-1": 554, "symmetry": "Eu (⊥ c)", "relative_intensity": 53, "raman_active": false, "kinetic_energy": "O 97%", "motion": "stretches Mn–O and Ti–O"}, {"frequency_cm-1": 575, "symmetry": "Au (∥ c)", "relative_intensity": 27, "raman_active": false, "kinetic_energy": "O 97%", "motion": "stretches Mn–O and Ti–O"}, {"frequency_cm-1": 581, "symmetry": "Ag", "relative_intensity": null, "raman_active": true, "kinetic_energy": "O 100%", "motion": "stretches Mn–O and Ti–O"}, {"frequency_cm-1": 590, "symmetry": "Bg", "relative_intensity": null, "raman_active": true, "kinetic_energy": "O 100%", "motion": "stretches Mn–O and Ti–O"}, {"frequency_cm-1": 829, "symmetry": "Ag", "relative_intensity": null, "raman_active": true, "kinetic_energy": "O 100%", "motion": "stretches Mn–O and Ti–O"}]}}, "ground_state": {"method": "r²SCAN+U", "program": "dft", "energy_above_hull_meV_per_atom": 13, "magnetic_order": "antiferromagnetic"}, "notes_on_the_results": {"notes": ["No line or strength counts as a value, since the structure is unstable.", "The Born charges, as means over directions and each element's atoms, are 2.47 for Ca, 5.48 for Mn, 7.35 for Ti and −2.96 for O. A line's dipole needn't follow from the mean Born charges, since their principal values run from −5.46 to −1.66 for O.", "The remaining notes are on the crystal's structure and ground state.", "The crystal lies 13 meV per atom above another structure of this formula, one from the Materials Project in space group P2_1/c."]}, "run_times": {"this_property": ["r²SCAN+U finite-difference Γ-point phonons with their ground state (20 atoms, 64 k-points, spin-polarised): 4.0 min on 16 vCPUs (Intel Xeon).", "r²SCAN+U single point with Berry-phase polarisation, 14 runs (20 atoms, 144 k-points, spin-polarised): 11 to 63 s each on 16 vCPUs (Intel Xeon), summing to 7.3 min.", "HSE06 single point (20 atoms, 36 k-points, spin-polarised): 20 s on 16 vCPUs (Intel Xeon).", "HSE06 DFPT permittivity and Born charges with their ground state (20 atoms, 36 k-points, further k-points of its own for the field's response, spin-polarised): 5.0 min on 32 vCPUs (Intel Xeon).", "Together these used 5.7 vCPU-hours."]}}